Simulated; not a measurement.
{"formula": "C11H20Cl2GeN2", "space_group": "Cc", "property": "spin–orbit splittings at the band edges", "method": {"name": "r²SCAN with spin–orbit coupling", "program": "dft", "known_error": "In our tests on 11 semiconductors with no atom heavier than tellurium, r²SCAN's split-off energies were typically 5% under the measured ones (in Carrier and Wei, arXiv:cond-mat/0403409), while its gaps are usually too narrow, and its spin splittings have had only one test against measurement (Sakano et al., arXiv:1205.3005)."}, "notes": ["The bands, and so the gap, were made self-consistent with spin–orbit coupling, with no atom moved.", "Coordinates of k are in the reciprocal axes of the conventional cell.", "The remaining notes are on the crystal's structure and ground state.", "In a crystal of molecules, the gap in r²SCAN+rVV10 was typically 35 to 45% narrower than by G₀W₀ in our tests."], "values": {"r²SCAN_gap_without_the_coupling_eV": 3.8, "r²SCAN_gap_with_the_coupling_eV": 3.8, "valence_top_at": "zone-boundary point k = (1, 0, 0)", "conduction_bottom_at": "Γ", "valence_spin_splitting_meV": 0, "valence_spin_splitting_coefficient_α_eV_Å": "under 0.05", "conduction_spin_splitting_meV": 0, "conduction_spin_splitting_coefficient_α_eV_Å": "under 0.05"}, "structure": {"cell": {"a": 13.919, "b": 9.238, "c": 11.288, "beta": 106.16}, "sites": [["N", "4a", 0.0001, 0.0071, 0.0018], ["N", "4a", 0.1411, 0.0328, 0.1411], ["H", "4a", 0.1303, 0.3963, 0.0916], ["H", "4a", 0.1621, 0.1149, 0.8579], ["H", "4a", 0.169, 0.0743, 0.3877], ["H", "4a", 0.1686, 0.3252, 0.2424], ["H", "4a", 0.2427, 0.2978, 0.1393], ["H", "4a", 0.2567, 0.4188, 0.863], ["H", "4a", 0.2776, 0.0361, 0.9362], ["H", "4a", 0.2747, 0.1087, 0.2482], ["H", "4a", 0.2687, 0.2183, 0.7222], ["H", "4a", 0.3065, 0.0994, 0.6195], ["H", "4a", 0.2986, 0.403, 0.3991], ["H", "4a", 0.3127, 0.4673, 0.018], ["H", "4a", 0.3733, 0.1042, 0.7772], ["H", "4a", 0.365, 0.4048, 0.7136], ["H", "4a", 0.389, 0.2138, 0.4866], ["H", "4a", 0.4258, 0.4278, 0.2523], ["H", "4a", 0.4256, 0.3226, 0.9302], ["H", "4a", 0.4214, 0.2492, 0.3487], ["H", "4a", 0.4964, 0.4095, 0.7715], ["H", "4a", 0.4923, 0.1266, 0.4566], ["Ge", "4a", 0.0868, 0.2875, 0.6277], ["C", "4a", 0.0195, 0.1547, 0.0123], ["C", "4a", 0.0739, 0.0677, 0.5818], ["C", "4a", 0.1092, 0.1704, 0.0998], ["C", "4a", 0.166, 0.304, 0.1464], ["C", "4a", 0.2085, 0.0182, 0.8632], ["C", "4a", 0.2335, -0.0074, 0.742], ["C", "4a", 0.2988, 0.1113, 0.7124], ["C", "4a", 0.3157, 0.4841, 0.9235], ["C", "4a", 0.4164, 0.4373, 0.9088], ["C", "4a", 0.4272, 0.4588, 0.7793], ["C", "4a", 0.4516, 0.2287, 0.447], ["Cl", "4a", 0.0819, 0.3577, 0.4295], ["Cl", "4a", 0.4194, 0.1734, 0.1128]], "relaxed_in": "r²SCAN+rVV10", "starting_structure": "a measured one from the Crystallography Open Database"}, "ground_state": {"method": "r²SCAN+rVV10", "program": "dft", "energy_above_hull_meV_per_atom": 133, "magnetic_order": "none"}, "notes_on_the_results": {"notes": ["Without the coupling, neither edge is a threefold level that lies clear of the other bands, so no split-off energy is given.", "Spins at the valence edge: the band's two branches lie within 1 meV of each other. Near the zone-boundary point k = (1, 0, 0) they have no splitting that is linear in k, or one with a coefficient under 0.05 eV Å. The fit gives about 0.012, which is too small to be resolved here.", "Spins at the conduction edge: the band's two branches lie within 1 meV of each other. Near Γ they have no splitting that is linear in k, or one with a coefficient under 0.05 eV Å. The fit gives about 0.017, which is too small to be resolved here."]}, "run_times": {"this_property": ["r²SCAN single point, 2 runs (72 atoms): 19 s (18 k-points) and 57 s (72 k-points) on 16 vCPUs (Intel Xeon).", "r²SCAN single point with band energies, 2 runs (72 atoms, 18 k-points): 17 s (bands at 10 k-points) and 39 s (bands at 37 k-points) on 16 vCPUs (Intel Xeon).", "r²SCAN+SOC single point with band energies (72 atoms, 18 k-points, with a search for the band edges over many further k-points): 1.9 min on 16 vCPUs (AMD EPYC).", "Together these used 66 vCPU-minutes."]}}